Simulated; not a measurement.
{"formula": "TbPdGe", "space_group": "Imm2", "property": "plasma frequency and Fermi velocity", "method": {"name": "r²SCAN", "program": "Our DFT code and BoltzTraP2 26.3.1", "known_error": "In our tests on 28 metals, its plasma frequencies missed the measured ones by 13% in the median and were mostly too high, most of all in the magnets Fe and FeSn, at 1.7 and 2.6 times the measured."}, "notes": ["BoltzTraP2 interpolated the bands from 1855 irreducible k-points. The sums over the Fermi surface are at 300 K, without spin–orbit coupling. The plasma frequency is Drude's, unscreened. All electrons are taken to have one mean free path λ, which isn't calculated. Correlations that make electrons heavier are left out.", "The remaining notes are on the crystal's structure and ground state.", "A real form can lie above another if it is made at high pressure or temperature. DFT can also misrank two forms, as r²SCAN puts rutile above anatase, and hcp Co above bcc.", "Tb is calculated as trivalent, with its 4f electrons held in the core, so their moment and levels are left out. Its PAW file is pslibrary's, regenerated with an added f projector that was set by agreement with VASP."], "caution": "The crystal's structure or ground state is in some doubt; see the notes after the results.", "values": {"plasma_frequency_eV": 2.91, "rms_fermi_velocity_1e5_m_per_s": 4.03, "resistivity_times_mean_free_path_1e-16_ohm_m2": 28.4, "lowest_plasma_frequency_eV": 1.98, "highest_plasma_frequency_eV": 3.8, "resistivity_times_mean_free_path_along_best_axis_1e-16_ohm_m2": 15.5, "resistivity_times_mean_free_path_along_worst_axis_1e-16_ohm_m2": 56.8}, "structure": {"cell": {"a": 4.387, "b": 21.106, "c": 7.586}, "sites": [["Tb", "2a", 0, 0, 0], ["Tb", "2b", 0, 0.5, 0.0808], ["Tb", "4d", 0, 0.1663, 0.0818], ["Tb", "4d", 0, 0.3325, 0.0082], ["Pd", "4d", 0, 0.0726, 0.3708], ["Pd", "4d", 0, 0.2343, 0.7146], ["Pd", "4d", 0, 0.3955, 0.3744], ["Ge", "4d", 0, 0.0926, 0.7033], ["Ge", "4d", 0, 0.2651, 0.3851], ["Ge", "4d", 0, 0.4357, 0.7023]], "relaxed_in": "r²SCAN", "starting_structure": "a calculated one from the Materials Project"}, "ground_state": {"method": "r²SCAN", "program": "our DFT code", "energy_above_hull_meV_per_atom": 6, "magnetic_order_without_4f_moments": "none"}, "notes_on_the_results": {"notes": ["The plasma frequency is 3.80 eV along a, 2.65 along c and 1.98 along b, with a root mean square of 2.91. On their own k-mesh, these sums have 0.39 states per eV and atom at the Fermi level.", "The resistivity times λ is 15.5 × 10⁻¹⁶ Ω m² along a, 42.1 along c and 56.8 along b, with a harmonic mean of 28.4.", "The remaining notes are on the crystal's structure and ground state.", "The crystal lies 6 meV per atom above another structure of this formula, one built by analogy with a form of SmPdGe, in space group Pnma."]}, "run_times": {"this_property": ["Our DFT code, r²SCAN single point with band energies, 11 runs (18 atoms, 120 k-points): from 22 s (bands at 48 k-points) to 1.9 min (bands at 792 k-points) on 16 vCPUs, summing to 14 min.", "BoltzTraP2, band interpolation and Boltzmann transport, 5 runs (18 atoms, 8 bands): from 3 s (48 irreducible k-points) to 20 s (1,855 irreducible k-points) on 4 vCPUs (AMD EPYC), summing to 34 s.", "Together these used 3.9 vCPU-hours."]}}